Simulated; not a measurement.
{"molecule": "Au(C2H4)", "what": "How (ethylene)gold ionises, takes up an electron and breaks into ions, in the gas", "formula": "C2H4Au", "ligands": {"C2H4": "ethylene"}, "about": "Each species is calculated as one molecule in vacuum, in its lowest form found. Molecules are chosen to fill series, and some have never been made.", "series": ["The ions of M(C2H4), in the gas", "The ions of AuL (L neutral), in the gas", "Ions by the loss of C2H4 from M(C2H4), in the gas", "Ions by the loss of L from AuL (L neutral), in the gas"], "method": {"program": "PySCF 2.15.1, with density fitting. Our own code converges most of its orbitals, by direct minimisation, moves the atoms, and does some of its sums in a faster order.", "structures": "Relaxed in ωB97X-D3(BJ) and def2-TZVP (def2-SVP on C and H past 12 atoms), with core potentials beyond Kr, and with diffuse s and p functions for an anion. Differences of its forces gave the harmonic vibrations. Hirshfeld's charges and spins rest on spherical, spin-restricted Hartree–Fock atoms in their ground configurations, with fractional fillings.", "search": "A neutral's shapes, conformers and spins were searched with the learned potential OrbMol-v2, and then with DFT. Each ion was relaxed in its likely spins, first in def2-SVP, from the neutral's structure, from forms that the potential proposed and, with up to 8 atoms, from stretched and bent ones. It's the lowest form that any start reached, even if its bonds changed. Other isomers weren't searched for, and may lie lower.", "energies": "Differences of single points on those structures, with all electrons and scalar relativity (X2C), in x2c-TZVPPall with diffuse s, p and d functions (on H, x2c-TZVPall with a diffuse s). Each electronic state is the lowest found in ωB97X-D3(BJ), and the other methods start from it. Open shells are unrestricted, and so is a singlet where that was found to lower it. The main method is ωB97M-V, whose VV10 term is added after convergence, and B2GP-PLYP is a double hybrid. Each species has the spin that is lowest in ωB97M-V, unless all three other functionals put another lower. PBE0, and r²SCAN more so, tend to spread a hole or an extra electron too widely, which makes such ions too stable. An anion counts only if it holds its electron, in ωB97M-V and at its own structure, since the energy of one that doesn't depends on the basis.", "CCSD(T)": "On BHandHLYP's determinant of the same state, in x2c-QZVPPall with diffuse s to f functions (on H, x2c-TZVPPall with diffuse s and p). The empty orbitals are cut to the natural ones with fillings over about 10⁻⁴, and MP2 adds the rest. The valence is correlated, with the outer core of groups 1 to 12 and the filled d shell of groups 13 and 14. It isn't extrapolated to a complete basis.", "shared_terms": "Every method's value includes the same spin–orbit shift, from two-component X2C with Boettger's screening, in a split-valence basis, with 30% exact and 70% non-collinear Slater exchange, whose spin part is scaled where a transition metal's spin would otherwise change. In tests that scaling itself lowered a state by up to 0.14 eV (2% of an ionisation energy), and which states had it isn't recorded. The shift can also miss much of a degenerate level's lowering, which matters most in small radicals of heavy metals. Adiabatic values and thresholds are for 0 K, with the same unscaled zero-point energies. Vertical ones have none. An affinity is positive where the anion lies below the neutral.", "neutrals_whose_search_was_refined_in_PBE0-D3(BJ)_in_dft": ["C2H4"]}, "checks_against_measurements": ["On 24 measured vertical ionisation energies of transition metals' compounds (d⁰ and d¹⁰ halides and oxides, metallocenes and two carbonyls), ωB97M-V is off by a mean of 0.22 eV (2.3%), which passes the limit of 5% that was set beforehand, as do its trends. It had no case like this one, so this counts as unchecked.", "On 23 measured adiabatic ionisation energies of transition metals' compounds (small oxides, carbonyls, Cp compounds and three monofluorides), ωB97M-V is off by a mean of 0.22 eV (2.9%), which passes the limit of 5% that was set beforehand, as do its trends. It had no case like this one, so this counts as unchecked.", "On 36 measured adiabatic electron affinities of transition metals' compounds (mostly oxides and carbonyls, with only two halides), ωB97M-V is off by a mean of 0.20 eV (9.8%), which passes the limit of 12% that was set beforehand, as do its trends. It had no case like this one, so this counts as unchecked.", "On 14 measured vertical detachment energies (two thirds of them of metal halides' closed-shell anions), ωB97M-V is off by a mean of 0.13 eV (2.7%), but that is too few to judge. It gave no value for 1 more. Its mean signed error is -2.0%, and its largest is 0.22 eV. Its differences between related molecules are 17% off, and 5 of the 5 that are clearly not zero have the right sign. The other methods' mean errors are PBE0-D3(BJ) 11.1% on 14, r²SCAN-D4 15.0% on 14, B2GP-PLYP-D3(BJ) 5.4% on 14, CCSD(T) 1.2% on 14.", "On 16 measured thresholds of dissociative ionisation (of halomethanes, three hydrides and three carbonyls), ωB97M-V is off by a mean of 0.25 eV (2.1%), which passes the limit of 3% that was set beforehand, as do its trends. It had no case like this one, so this counts as unchecked.", "Vertical affinities and the other thresholds have no check of their own."], "check_of_the_search": "120 of these molecules, of up to 25 atoms, were drawn at random and calculated again from other starts, with twice the search. Of 63 main-group ones, 59 kept their ionisation energies and adiabatic affinity within 0.05 eV (about 0.5% of an ionisation energy), and in 1 a value changed by over 0.2 eV or only one search found the ion. Of 57 with a transition metal, 54 kept their ionisation energies and adiabatic affinity within 0.05 eV (about 0.5% of an ionisation energy), and in none a value changed by over 0.2 eV or only one search found the ion.", "check_in_a_second_code": "Psi4 1.11 repeated ωB97M-V's single points for 56 small molecules drawn at random, from its own first guess and with no search for the electronic state. Of 99 adiabatic ionisation energies and affinities, 88 agree within 0.02 eV (about 0.2% of an ionisation energy, or 1% of an affinity), and 9 differ by over 0.1 eV. In 8 of those Psi4's total energies are the higher, as they would be if it stopped in a higher state. The median difference is 0.3 meV. ", "doubts": ["Some of these results are doubtful; see the notes after them."], "ionisation": {"vertical_ionisation_energy": {"eV": {"ωB97M-V": 6.88, "PBE0-D3(BJ)": 7.07, "r²SCAN-D4": 7.33, "B2GP-PLYP-D3(BJ)": 7.07, "CCSD(T)": 7.13}, "agreement": "They agree on its sign, and span 0.45 eV (7% of ωB97M-V's).", "of_which_eV": {"spin–orbit": 0.03}}, "adiabatic_ionisation_energy": {"eV": {"ωB97M-V": 6.65, "PBE0-D3(BJ)": 6.75, "r²SCAN-D4": 6.92, "B2GP-PLYP-D3(BJ)": 6.77, "CCSD(T)": 6.82}, "agreement": "They agree on its sign, and span 0.27 eV (4% of ωB97M-V's).", "of_which_eV": {"zero-point": 0.04, "spin–orbit": 0.0}}, "the_ion's_relaxation_from_the_neutral's_structure_in_ωB97M-V_eV": -0.24, "the_orbital_that_is_emptied_in_ωB97M-V": {"percent_on": {"Au 6s": 81, "C 2p": 10, "beyond the free atoms' filled and partly filled shells": 4}, "rms_radius_Å": 1.9, "without_that_electron_it_is_a": "singlet"}}, "attachment": {"vertical_electron_affinity": {"eV": {"ωB97M-V": 0.7, "PBE0-D3(BJ)": 0.82, "r²SCAN-D4": 0.91, "B2GP-PLYP-D3(BJ)": 0.9, "CCSD(T)": 0.99}, "agreement": "They agree on its sign, and span 0.29 eV (41% of ωB97M-V's).", "of_which_eV": {"spin–orbit": 0.03}}, "adiabatic_electron_affinity": {"the_ion_is": "loosely held pieces", "eV": {"ωB97M-V": 1.6, "PBE0-D3(BJ)": 1.69, "r²SCAN-D4": 1.67, "B2GP-PLYP-D3(BJ)": 1.8, "CCSD(T)": 1.96}, "agreement": "They agree on its sign, and span 0.36 eV (22% of ωB97M-V's).", "of_which_eV": {"zero-point": 0.04, "spin–orbit": -0.04}}, "anion's_vertical_detachment_energy": {"the_ion_is": "loosely held pieces", "eV": {"ωB97M-V": 1.99, "PBE0-D3(BJ)": 2.17, "r²SCAN-D4": 2.39, "B2GP-PLYP-D3(BJ)": 2.27, "CCSD(T)": 2.4}, "agreement": "They agree on its sign, and span 0.41 eV (21% of ωB97M-V's).", "of_which_eV": {"spin–orbit": 0.03}}, "the_ion's_relaxation_from_the_neutral's_structure_in_ωB97M-V_eV": -0.94, "the_extra_electron's_orbital_in_the_relaxed_anion_in_ωB97M-V": {"percent_on": {"Au 6s": 99}, "rms_radius_Å": 2.0, "without_that_electron_it_is_a": "doublet"}, "notes": ["Au(C2H4)⁻ has 2 stretched or broken Au–C bonds (3.87 Å). Without the long bonds, its pieces are Au (Hirshfeld charge -0.85) and C2H4 (Hirshfeld charge -0.15).", "A spectrum is unlikely to show the adiabatic value, since that form is so unlike the neutral, and a barrier may lie between them.", "In the search's def2-SVP, the lowest form with the neutral's bonds is a triplet 1.7 eV higher, which may not be a minimum."]}, "breaking": {"a_threshold_is": "The least energy that an electron has to bring, for two parts at rest in their lowest forms. An ion can appear later than that, since no barrier or rate of breaking is calculated, and attachment happens only at the molecule's resonances, which aren't calculated either. A negative threshold means that the step gives out energy. To break a bond into neutrals or an ion pair, an electron usually has to excite the molecule first, which can take several eV more than the energy given. Only the breaks that are listed were calculated, and another, such as one within a ligand or the loss of H2 or HX, may need less.", "breaks": [{"parts": [{"species": "Au", "name": "gold atom", "spins": {"Au": "doublet", "Au⁺": "singlet", "Au⁻": "singlet"}, "in_ωB97M-V_eV": {"adiabatic ionisation energy": 8.91, "adiabatic electron affinity": 1.87}}, {"species": "C2H4", "name": "ethylene", "spins": {"C2H4": "singlet", "C2H4⁺": "doublet"}, "in_ωB97M-V_eV": {"adiabatic ionisation energy": 10.23}, "notes": ["No form of C2H4⁻ was found that holds its electron and lies less than 1 eV above C2H4, in ωB97X-D3(BJ) and without zero-point energy."]}], "thresholds": [{"bond dissociation energy at 0 K": "Au(C2H4) → Au + C2H4", "eV": {"ωB97M-V": 0.45, "PBE0-D3(BJ)": 0.56, "r²SCAN-D4": 0.81, "B2GP-PLYP-D3(BJ)": 0.55, "CCSD(T)": 0.51}, "agreement": "They agree on its sign, and span 0.36 eV (80% of ωB97M-V's).", "of_which_eV": {"zero-point": -0.04, "spin–orbit": 0.09}}, {"dissociative ionisation": "e⁻ + Au(C2H4) → Au⁺ + C2H4 + 2 e⁻", "eV": {"ωB97M-V": 9.36, "PBE0-D3(BJ)": 9.84, "r²SCAN-D4": 10.41, "B2GP-PLYP-D3(BJ)": 9.79, "CCSD(T)": 9.67}, "agreement": "They agree on its sign, and span 1.05 eV (11% of ωB97M-V's).", "of_which_eV": {"zero-point": -0.04, "spin–orbit": 0.12}, "dissociation_energy_of_Au(C2H4)⁺_into_these_in_ωB97M-V_eV": 2.7}, {"dissociative ionisation": "e⁻ + Au(C2H4) → Au + C2H4⁺ + 2 e⁻", "eV": {"ωB97M-V": 10.69, "PBE0-D3(BJ)": 10.77, "r²SCAN-D4": 10.98, "B2GP-PLYP-D3(BJ)": 10.83, "CCSD(T)": 10.98}, "agreement": "They agree on its sign, and span 0.29 eV (3% of ωB97M-V's).", "of_which_eV": {"zero-point": -0.1, "spin–orbit": 0.09}, "dissociation_energy_of_Au(C2H4)⁺_into_these_in_ωB97M-V_eV": 4.03}, {"dissociative attachment": "e⁻ + Au(C2H4) → Au⁻ + C2H4", "eV": {"ωB97M-V": -1.42, "PBE0-D3(BJ)": -1.49, "r²SCAN-D4": -1.46, "B2GP-PLYP-D3(BJ)": -1.59, "CCSD(T)": -1.77}, "agreement": "They agree on its sign, and span 0.35 eV (25% of ωB97M-V's).", "of_which_eV": {"zero-point": -0.04, "spin–orbit": 0.06}, "dissociation_energy_of_Au(C2H4)⁻_into_these_in_ωB97M-V_eV": 0.18}, {"ion pair": "e⁻ + Au(C2H4) → Au⁻ + C2H4⁺ + e⁻", "eV": {"ωB97M-V": 8.81, "PBE0-D3(BJ)": 8.72, "r²SCAN-D4": 8.71, "B2GP-PLYP-D3(BJ)": 8.69, "CCSD(T)": 8.7}, "agreement": "They agree on its sign, and span 0.12 eV (1% of ωB97M-V's).", "of_which_eV": {"zero-point": -0.1, "spin–orbit": 0.06}}]}], "notes": ["In ωB97M-V the lowest dissociative ionisation here is e⁻ + Au(C2H4) → Au⁺ + C2H4 + 2 e⁻, at 9.36 eV. It's the lowest in the other methods too."]}, "structures": [{"species": "Au(C2H4)", "spin": "doublet", "⟨S²⟩_in_ωB97M-V": 0.75, "starts_relaxed": {"by the learned potential": 40, "by DFT": 5}, "in_ωB97X-D3(BJ)": {"parts": [{"part": "Au", "count": 1, "Hirshfeld_charge_e": -0.06, "Hirshfeld_spin": 0.86}, {"part": "C2H4", "count": 1, "distances_Å": {"Au–C": [2.421, 2.423]}, "Hirshfeld_charge_e": 0.06, "Hirshfeld_spin": 0.14}], "zero_point_energy_eV": 1.434, "harmonic_wavenumbers_cm⁻¹": "119 124 426 830 998 1003 1056 1242 1355 1477 1645 3164 3176 3249 3270", "atoms_Å": "Au 0.000 0.000 0.000; C 1.914 0.906 1.174; C 0.945 1.845 1.254; H 2.657 0.929 0.384; H 2.051 0.169 1.957; H 0.880 2.651 0.531; H 0.274 1.891 2.104"}}, {"species": "Au(C2H4)⁺", "spin": "singlet", "spins_relaxed": ["singlet", "triplet"], "starts_relaxed": {"by the learned potential": 18, "by DFT": 4}, "in_ωB97X-D3(BJ)": {"parts": [{"part": "Au", "count": 1, "Hirshfeld_charge_e": 0.65}, {"part": "C2H4", "count": 1, "distances_Å": {"Au–C": [2.194, 2.195]}, "Hirshfeld_charge_e": 0.35}], "zero_point_energy_eV": 1.477, "harmonic_wavenumbers_cm⁻¹": "345 362 617 836 1047 1086 1093 1237 1302 1479 1585 3155 3161 3249 3266", "atoms_Å": "Au 0.000 0.000 0.000; C 1.780 0.746 1.044; C 0.786 1.713 1.125; H 2.557 0.813 0.288; H 1.948 0.056 1.866; H 0.771 2.549 0.431; H 0.162 1.793 2.010"}}, {"species": "Au(C2H4)⁻", "spin": "singlet", "spins_relaxed": ["singlet", "triplet"], "starts_relaxed": {"by the learned potential": 18, "by DFT": 5}, "in_ωB97X-D3(BJ)": {"parts": [{"part": "Au", "count": 1, "Hirshfeld_charge_e": -0.85}, {"part": "C2H4", "count": 1, "distances_Å": {"Au–C": [3.874, 3.874]}, "Hirshfeld_charge_e": -0.15}], "zero_point_energy_eV": 1.396, "harmonic_wavenumbers_cm⁻¹": "46 60 189 838 850 977 1077 1254 1380 1452 1708 3119 3136 3211 3229", "atoms_Å": "Au 0.000 0.000 0.000; C 3.434 1.662 0.678; C 3.596 1.315 -0.591; H 2.500 1.426 1.183; H 4.210 2.181 1.236; H 2.795 0.795 -1.111; H 4.511 1.536 -1.136"}}], "notes_on_the_results": {"doubts": ["ωB97M-V is 0.41 eV from CCSD(T) for the anion's vertical detachment energy (and over 0.35 eV for the adiabatic electron affinity and 1 threshold), so the main value is unsure."]}, "run_times": ["search over shapes, conformers and spins, with the learned potential OrbMol-v2 (7 atoms): 20 s on 4 vCPUs (AMD EPYC).", "ωB97X-D3(BJ) relaxations of a neutral species, with its vibrations, and its single points in four functionals and with spin–orbit coupling, and its ions at that structure, its Hartree–Fock orbitals and its dipole in small fields, in PySCF, 3 runs (1 to 7 atoms): 58 to 573 s each on 4 vCPUs (AMD EPYC).", "CCSD(T) in a quadruple-zeta basis, in PySCF, 6 runs (7 atoms): 99 to 394 s each on 8 vCPUs (AMD EPYC, Intel Xeon).", "search over the ions' shapes, conformers and spins, with the learned potential OrbMol-v2, 2 runs (6 to 7 atoms): 25 to 36 s each on 4 vCPUs (AMD EPYC).", "ωB97X-D3(BJ) relaxations of a cation, with its vibrations, and its single points in four functionals and with spin–orbit coupling, in PySCF, 3 runs (1 to 7 atoms): 55 to 291 s each on 4 vCPUs (AMD EPYC).", "ωB97X-D3(BJ) relaxations of an anion, with its vibrations, and its single points in four functionals and with spin–orbit coupling, in PySCF, 2 runs (1 to 7 atoms): 75 to 328 s each on 4 vCPUs (AMD EPYC, Intel Xeon).", "CCSD(T) in a quadruple-zeta basis, in PySCF, 5 runs (1 to 6 atoms): 15 to 85 s each on 4 vCPUs (AMD EPYC).", "ωB97X-D3(BJ) relaxations of an anion, in PySCF (6 atoms): 246 s on 4 vCPUs (Intel Xeon)."]}